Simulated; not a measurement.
{"formula": "Eu3RuO7", "space_group": "Cmcm", "property": "band gap", "method": {"name": "HSE06, without phonons or spin–orbit coupling", "program": "dft", "known_error": "In our one test on a magnet of a 4d or 5d metal HSE06's gap was about 2 eV wider than the measured one, and in 44 magnetic insulators of 3d metals it missed by 0.7 eV on average."}, "notes": ["Whether the gap is direct is judged in the zone of the magnetic cell, which is twice as large as the crystal's primitive cell and folds its bands.", "HSE06 with spin–orbit coupling isn't set up here for magnets.", "Spin–orbit coupling, which is left out, splits a partly filled f shell, and may change this gap markedly.", "The remaining notes are on the crystal's structure and ground state.", "r²SCAN puts Eu's filled 4f levels too high, which narrows the gap of a compound of divalent Eu or closes it, and its volume can be 5% too small. It also binds trivalent Eu too weakly, by about 0.6 eV for each Eu atom beyond its usual error, in our test against measurement.", "r²SCAN can choose the wrong magnetic order, or give one to a crystal that really has none."], "caution": "Some of these results are doubtful; see the notes after them.", "structure": {"cell": {"a": 10.734, "b": 7.251, "c": 7.468}, "sites": [["Eu", "4a", 0, 0, 0], ["Eu", "8g", 0.2261, 0.3017, 0.25], ["Ru", "4b", 0, 0.5, 0], ["O", "4c", 0, 0.4172, 0.25], ["O", "8g", 0.1309, 0.0279, 0.25], ["O", "16h", 0.1263, 0.3118, 0.539]], "relaxed_in": "r²SCAN", "starting_structure": "a measured one from the Crystallography Open Database"}, "values": {"band_gap_eV": 2.38, "gap_type": "direct", "least_direct_gap_eV": 2.38, "band_gap_with_spin_orbit_eV": null}, "ground_state": {"method": "r²SCAN", "program": "dft", "energy_above_hull_meV_per_atom": 0, "band_gap_eV": 0.44, "magnetic_order": "antiferromagnetic"}, "notes_on_the_results": {"notes": ["HSE06 can hold up moments and open a false gap in a compound of a 4d or 5d metal that is really a metal, as many ruthenates and molybdates are.", "The remaining notes are on the crystal's structure and ground state.", "Its Eu has a moment of about 6 μB, which marks it as trivalent, or nearly so. The real trivalent ion has no moment in its ground state, since its orbital moment, which is left out here, cancels its spin. r²SCAN also puts its one empty majority-spin 4f level at or just above the Fermi level, which closes any real gap or makes it far too narrow.", "The ground state leaves out spin–orbit coupling, which is strong on Ru, and can change or remove the moments, and with them the order and any gap."]}, "run_times": {"this_property": ["HSE06 single point with band energies (44 atoms, 18 k-points, bands at 8 k-points, spin-polarised): 2.0 min on 32 vCPUs (AMD EPYC)."]}}